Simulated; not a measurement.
{"formula": "BaSrTi2O6", "space_group": "Fm-3m", "property": "the band gap as a Kohn–Sham gap plus an explicit derivative discontinuity", "method": {"name": "the GLLB-SC potential, starting from the crystal as relaxed in r²SCAN", "program": "GPAW 26.7.0", "run_in": "GLLB-SC", "in_general": "Kuisma and colleagues' potential (2010) models exact exchange, and jumps when an electron is added. It runs self-consistently on the ground state's structure, in any antiferromagnetic order, without spin–orbit coupling. Against measured gaps (Tran and Blaha's list, 2017), at measured cells, ours err by 0.35 eV without bias for 29 common s–p semiconductors. They average 0.8 eV too high for 19 wide-gap insulators, and 0.9 too low for four copper(I) compounds. GPAW gives the levels and the discontinuity, and our own scripts find the band edges. Any check in JDFTx uses pseudopotentials from an atomic solver of our own, since it can't read GPAW's files.", "caveats": ["The real crystal has Ba and Sr at random. This is an ordered cubic model of it, in which they alternate."]}, "values": {"band_gap_in_GLLB-SC_in_eV": 3.82, "excess_of_the_least_direct_gap_over_the_band_gap_in_GLLB-SC_in_eV": 0}, "structure": {"cell": {"a": 7.905}, "sites": [["Ba", "4a", 0, 0, 0], ["Sr", "4b", 0.5, 0.5, 0.5], ["Ti", "8c", 0.25, 0.25, 0.25], ["O", "24d", 0, 0.25, 0.25]], "relaxed_in": "r²SCAN", "starting_structure": "a guess, made by putting Sr on some of the Ba sites of a supercell of BaTiO3"}, "notes_on_the_results": {"notes": ["Band gap in GLLB-SC, by GPAW, on the structure that r²SCAN gave: 3.82 eV, direct, at Γ.", "The Kohn–Sham levels lie 3.02 eV apart, and the derivative discontinuity raises the empty ones by 0.80 eV.", "Band gap in r²SCAN itself, by our DFT code in the ground state: 2.21 eV, direct, at Γ."]}, "run_times": {"this_calculation": ["GPAW, GLLB-SC ground state and band-edge search (10 atoms, 4×4×4 k-mesh): 1.8 min on 16 vCPUs (AMD EPYC)."]}}